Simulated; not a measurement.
{"material": "amorphous SiO₂/largely crystalline HfO₂ with an oxide layer of 75% Sr and 25% V", "family": "dipole layers between amorphous silica and largely crystalline hafnia", "design": {"dopant": "V", "codopant": "Sr", "share": 75}, "added_cations_1e14_per_cm2": {"Sr": 5.44, "V": 1.81}, "method": "Learned potentials made this structure. NEP89 quenched the two films, and PET-MAD relaxed them, and then, with every mass set to 25 u, melted the middle of the stack at 5000 K, held it at 3200 K for 4.5 ps, cooled it to 1400 K in 9 ps and then to 100 K, and relaxed it. r²SCAN at 500 eV (PAW, Γ point, dipole correction) then relaxed it for up to 12 steps, towards 0.12 eV/Å. Atoms tagged 0 stayed where the potentials put them, and those tagged 2 moved as one body. The undoped stacks' and crystalline oxides' values were calculated beforehand in the DFT code, with the same PAW files. A threshold shift is the vacuum step of a blank, which is the same stack with a layer of HfO₂, less this stack's.", "check_against_measurements": "This method missed its check: for six elements, differences between mean shifts were 0.32 V off, where 0.25 was allowed and predicting no change gives 0.44. That supports a large change's direction, and not its size. The other quantities are unchecked. Measured with Sr alone, in other stacks: the most negative of five caps of unknown dose (Kirsch et al., Applied Physics Letters, 2008), whose shifts were 0.25 to 0.6 V in size (Sivasubramani et al., VLSI Symposium 2007). No measured shift was compared for V.", "limits": "There is no silicon channel, gate metal or fixed charge, and the layer was put at the interface by hand. The potentials have no explicit long-range electrostatics. PET-MAD's energies favour large dipoles more than r²SCAN's do, so it probably exaggerates differences between layers. The slab's free faces can set its gap. The melt's height is fixed by an assumed volume for each oxide, which the added thickness mostly repeats.", "note": "This is one small glass. Its step scatters from glass to glass by 0.6 to 1.2 V, depending on the layer, so only the mean of many is a prediction. A state's shares are as the DFT code divides it among the atoms, and another division would give other shares.", "zero_of_the_shifts": "The blank only adds HfO₂ to HfO₂, which should shift nothing, yet its vacuum step lies 0.26 ± 0.05 V from that of the stack with no layer, for an unknown cause. So the zero of these shifts is unsure by about that much, and those from the blank were mostly more negative than the measured ones.", "threshold_shift_of_all_cells_V": {"mean": -0.966, "standard_error": 0.083, "cells": 128, "mean_from_the_stack_with_no_layer": -0.702}, "r2SCAN": {"vacuum_step_hafnia_less_silica_eV": -0.047, "slab_gap_eV": 2.266, "highest_filled_state_shares": {"O": 0.94, "Si": 0.04, "Hf": 0.0, "Sr": 0.02, "V": 0.0}, "lowest_empty_state_shares": {"O": 0.24, "Si": 0.0, "Hf": 0.04, "Sr": 0.0, "V": 0.72}, "threshold_shift_V": -1.546, "largest_force_left_eV_per_angstrom": 0.032, "dopants": {"Sr": {"effective_coordination_number": 5.02, "oxygen_bond_angstrom": 2.514, "share_of_its_oxygens_on_Si": 0.72, "share_of_its_oxygens_on_Hf": 0.36}, "V": {"effective_coordination_number": 4.37, "oxygen_bond_angstrom": 1.787, "share_of_its_oxygens_on_Si": 0.1, "share_of_its_oxygens_on_Hf": 0.6}}, "Si_O_Si_bridges": 40, "oxygens_on_one_Si": 15, "O_O_bonds": 0}, "structure_from_the_learned_potentials": {"cell_angstrom": [10.5, 10.5, 29.0], "elements": "O O O Si O O Si O O Si Si Si O O Si Si O Si O Si O Si Si Si O O Si O Si O O O Si Si O O Si O O Si O O Si O O O O O O O O O O Si O Si Si O O Si O O O O O O O O Si O O O O O O O Hf Hf Hf Hf Hf Hf O Hf O Hf O O O O Hf O Hf O O O Hf O O Hf O O O O O O Hf Hf O O O O Hf Hf O O O O O O O O O O Hf O O O O O Hf Hf Hf Hf O Hf O Hf O O O O O Hf O O O Sr O Sr V O O O Sr Sr O O Sr V O O Sr", "tags": "1001000010000011101111011111001000101000010000101111001100011000011101012112222121111112122211222211221111112121212121112122212122112222121212211111111111111111111", "positions_angstrom": [[1.461, 7.682, 14.452], [1.394, 6.51, 7.278], [8.62, 4.161, 5.021], [0.411, 6.733, 10.993], [8.257, 10.079, 8.561], [5.277, 7.773, 5.493], [3.845, 8.242, 6.061], [9.301, 0.424, 6.459], [5.326, 8.505, 9.821], [4.896, 7.31, 8.771], [1.675, 0.043, 8.647], [8.517, 4.153, 8.149], [9.757, 8.275, 7.192], [2.667, 0.768, 7.61], [7.871, 0.938, 9.429], [5.801, 4.196, 15.254], [5.577, 3.399, 12.191], [6.628, 7.547, 6.347], [4.144, 6.177, 9.632], [3.364, 1.208, 10.917], [4.07, 2.192, 9.775], [4.65, 9.544, 16.508], [4.367, 3.67, 6.064], [4.931, 9.027, 11.343], [0.36, 10.034, 13.674], [8.793, 3.358, 12.039], [8.502, 4.726, 11.29], [0.356, 8.036, 11.956], [2.022, 5.938, 5.896], [6.277, 7.185, 7.914], [8.481, 0.87, 10.842], [3.202, 4.806, 5.929], [3.911, 0.792, 6.599], [8.727, 9.536, 7.11], [6.664, 2.005, 9.227], [3.847, 7.892, 7.665], [0.28, 8.432, 13.526], [3.892, 2.138, 5.641], [4.679, 3.568, 7.653], [0.535, 7.675, 7.999], [0.061, 2.708, 6.19], [6.014, 5.396, 14.063], [7.195, 4.681, 5.691], [7.486, 8.92, 6.279], [1.434, 8.998, 8.243], [0.747, 5.16, 5.179], [4.69, 8.305, 15.536], [3.81, 9.864, 5.818], [0.091, 7.133, 9.453], [6.773, 2.964, 14.927], [6.025, 8.886, 12.472], [2.585, 1.887, 12.105], [7.202, 4.192, 7.229], [10.064, 4.243, 5.841], [9.804, 5.701, 11.5], [3.476, 6.521, 11.101], [5.148, 2.332, 8.582], [7.341, 6.294, 5.63], [0.371, 0.977, 8.446], [5.8, 4.914, 12.476], [2.184, 0.275, 10.144], [2.702, 7.331, 5.306], [9.688, 4.899, 7.292], [8.979, 2.593, 8.266], [5.714, 4.137, 5.213], [1.916, 6.088, 11.108], [7.129, 5.523, 11.72], [8.348, 4.659, 9.629], [9.943, 1.676, 7.314], [3.56, 8.085, 11.559], [5.21, 1.019, 7.595], [4.544, 0.128, 11.293], [9.958, 0.798, 23.979], [10.201, 1.876, 19.57], [10.053, 4.338, 20.314], [1.209, 3.192, 21.963], [2.961, 4.609, 22.444], [1.209, 1.946, 23.551], [8.214, 7.191, 23.554], [10.006, 5.731, 18.598], [6.461, 4.61, 22.444], [8.488, 3.014, 19.863], [6.132, 10.249, 16.463], [8.215, 8.122, 19.889], [4.615, 9.256, 18.203], [4.659, 8.006, 19.866], [8.164, 6.756, 18.31], [8.22, 8.44, 21.971], [9.414, 1.37, 16.722], [1.21, 5.719, 22.164], [9.961, 9.855, 22.457], [1.212, 8.441, 21.971], [1.368, 3.088, 19.712], [9.956, 7.037, 20.204], [9.964, 8.487, 23.933], [2.96, 8.489, 23.927], [8.21, 1.944, 23.549], [2.958, 3.242, 23.919], [2.656, 6.231, 16.883], [6.594, 5.525, 18.49], [9.959, 3.24, 23.924], [4.709, 0.471, 22.16], [9.868, 9.607, 20.293], [7.81, 1.416, 18.939], [6.428, 4.973, 16.576], [2.923, 1.809, 20.248], [3.002, 0.488, 18.637], [0.236, 7.533, 16.076], [4.712, 5.723, 22.156], [10.032, 5.744, 16.467], [6.458, 3.24, 23.915], [2.997, 4.382, 20.381], [2.958, 9.857, 22.453], [6.482, 0.07, 18.448], [2.965, 6.046, 23.972], [4.804, 6.52, 18.433], [8.212, 0.467, 22.165], [8.466, 4.231, 18.3], [8.408, 0.291, 14.412], [1.216, 10.011, 18.575], [2.96, 0.801, 23.975], [0.537, 7.525, 18.065], [1.208, 0.469, 22.166], [4.707, 3.197, 21.96], [6.46, 9.858, 22.452], [6.378, 9.558, 20.241], [6.462, 6.047, 23.971], [10.288, 9.585, 16.343], [8.216, 3.192, 21.963], [8.212, 5.72, 22.16], [9.808, 0.214, 18.325], [4.518, 3.084, 19.859], [4.708, 1.947, 23.545], [4.713, 7.193, 23.55], [9.961, 6.045, 23.976], [9.962, 4.606, 22.448], [1.362, 4.771, 18.496], [1.212, 7.192, 23.555], [6.446, 4.052, 20.071], [6.463, 8.489, 23.924], [4.127, 4.19, 18.185], [4.711, 8.445, 21.968], [6.458, 0.8, 23.973], [1.134, 8.384, 19.836], [1.961, 2.08, 17.952], [2.764, 7.026, 19.633], [3.028, 9.511, 20.302], [7.049, 8.48, 14.521], [8.219, 9.417, 18.283], [3.624, 6.42, 14.616], [9.864, 0.478, 15.181], [4.208, 3.991, 15.276], [4.976, 1.429, 18.765], [6.475, 6.992, 20.156], [6.92, 1.659, 12.788], [0.17, 1.549, 12.079], [4.364, 5.735, 12.192], [0.194, 1.906, 14.615], [8.866, 3.62, 15.866], [3.082, 5.625, 18.348], [9.492, 7.849, 14.381], [3.441, 0.135, 16.52], [2.665, 2.197, 15.47]]}, "structure_after_r2SCAN": {"cell_angstrom": [10.5, 10.5, 29.0], "elements": "O O O Si O O Si O O Si Si Si O O Si Si O Si O Si O Si Si Si O O Si O Si O O O Si Si O O Si O O Si O O Si O O O O O O O O O O Si O Si Si O O Si O O O O O O O O Si O O O O O O O Hf Hf Hf Hf Hf Hf O Hf O Hf O O O O Hf O Hf O O O Hf O O Hf O O O O O O Hf Hf O O O O Hf Hf O O O O O O O O O O Hf O O O O O Hf Hf Hf Hf O Hf O Hf O O O O O Hf O O O Sr O Sr V O O O Sr Sr O O Sr V O O Sr", "tags": "1001000010000011101111011111001000101000010000101111001100011000011101012112222121111112122211222211221111112121212121112122212122112222121212211111111111111111111", "positions_angstrom": [[1.441, 7.488, 14.281], [1.394, 6.51, 7.278], [8.62, 4.161, 5.021], [0.426, 6.676, 10.938], [8.257, 10.079, 8.561], [5.277, 7.773, 5.493], [3.845, 8.242, 6.061], [9.301, 0.424, 6.459], [5.298, 8.525, 9.793], [4.896, 7.31, 8.771], [1.675, 0.043, 8.647], [8.517, 4.153, 8.149], [9.757, 8.275, 7.192], [2.667, 0.768, 7.61], [7.869, 0.94, 9.416], [5.625, 3.838, 15.074], [5.671, 3.248, 11.865], [6.628, 7.547, 6.347], [4.169, 6.149, 9.592], [3.336, 1.206, 10.911], [4.037, 2.155, 9.74], [4.532, 9.222, 16.254], [4.367, 3.67, 6.064], [4.935, 9.014, 11.327], [0.4, 9.921, 13.602], [8.811, 3.326, 12.08], [8.526, 4.677, 11.303], [0.384, 8.026, 11.816], [2.022, 5.938, 5.896], [6.277, 7.185, 7.914], [8.475, 0.84, 10.826], [3.202, 4.806, 5.929], [3.911, 0.792, 6.599], [8.727, 9.536, 7.11], [6.661, 1.999, 9.214], [3.847, 7.892, 7.665], [0.296, 8.328, 13.406], [3.892, 2.138, 5.641], [4.679, 3.568, 7.653], [0.535, 7.675, 7.999], [0.061, 2.708, 6.19], [5.962, 5.06, 13.949], [7.195, 4.681, 5.691], [7.486, 8.92, 6.279], [1.434, 8.998, 8.243], [0.747, 5.16, 5.179], [4.631, 8.003, 15.258], [3.81, 9.864, 5.818], [0.076, 7.065, 9.406], [6.539, 2.57, 14.734], [6.107, 8.995, 12.382], [2.564, 1.879, 12.106], [7.202, 4.192, 7.229], [10.064, 4.243, 5.841], [9.841, 5.645, 11.485], [3.508, 6.44, 11.071], [5.148, 2.332, 8.582], [7.341, 6.294, 5.63], [0.371, 0.977, 8.446], [5.818, 4.725, 12.337], [2.167, 0.262, 10.144], [2.702, 7.331, 5.306], [9.688, 4.899, 7.292], [8.979, 2.593, 8.266], [5.714, 4.137, 5.213], [1.939, 6.047, 11.046], [7.145, 5.476, 11.708], [8.364, 4.624, 9.638], [9.943, 1.676, 7.314], [3.652, 7.98, 11.596], [5.21, 1.019, 7.595], [4.487, 0.101, 11.295], [9.824, 0.376, 23.719], [10.061, 1.495, 19.347], [9.923, 3.952, 20.054], [1.075, 2.769, 21.703], [2.827, 4.187, 22.185], [1.074, 1.524, 23.291], [8.08, 6.769, 23.294], [9.863, 5.36, 18.336], [6.326, 4.188, 22.184], [8.36, 2.638, 19.608], [6.001, 9.956, 16.224], [8.085, 7.742, 19.624], [4.5, 8.866, 17.927], [4.524, 7.615, 19.604], [8.032, 6.392, 18.041], [8.086, 8.018, 21.712], [9.237, 1.094, 16.559], [1.076, 5.297, 21.904], [9.827, 9.433, 22.197], [1.078, 8.018, 21.711], [1.22, 2.7, 19.449], [9.815, 6.637, 19.953], [9.83, 8.065, 23.674], [2.826, 8.067, 23.667], [8.076, 1.522, 23.289], [2.824, 2.819, 23.66], [2.461, 5.91, 16.652], [6.48, 5.155, 18.286], [9.825, 2.818, 23.665], [4.575, 0.048, 21.9], [9.716, 9.208, 20.031], [7.673, 1.017, 18.76], [6.25, 4.549, 16.413], [2.78, 1.428, 19.984], [2.862, 0.107, 18.393], [0.161, 7.213, 15.861], [4.578, 5.301, 21.896], [9.906, 5.439, 16.178], [6.323, 2.818, 23.655], [2.862, 4.001, 20.116], [2.824, 9.435, 22.193], [6.351, -0.298, 18.224], [2.831, 5.624, 23.713], [4.655, 6.103, 18.204], [8.078, 0.045, 21.905], [8.343, 3.864, 18.042], [8.362, 0.083, 14.199], [1.086, 9.637, 18.375], [2.825, 0.378, 23.716], [0.37, 7.191, 17.834], [1.074, 0.046, 21.906], [4.573, 2.775, 21.701], [6.325, 9.436, 22.193], [6.232, 9.153, 19.984], [6.327, 5.625, 23.712], [10.18, 9.335, 16.162], [8.082, 2.769, 21.703], [8.078, 5.298, 21.901], [9.674, -0.162, 18.108], [4.377, 2.701, 19.599], [4.574, 1.524, 23.285], [4.579, 6.771, 23.291], [9.826, 5.623, 23.717], [9.827, 4.184, 22.189], [1.21, 4.398, 18.238], [1.078, 6.77, 23.295], [6.306, 3.664, 19.819], [6.328, 8.067, 23.665], [3.911, 3.776, 17.904], [4.577, 8.023, 21.709], [6.323, 0.378, 23.713], [1.007, 7.996, 19.594], [1.782, 1.682, 17.704], [2.617, 6.634, 19.376], [2.919, 9.109, 20.041], [7.05, 8.322, 14.422], [8.074, 9.041, 18.011], [3.528, 6.108, 14.468], [9.776, 0.279, 15.046], [4.03, 3.707, 15.019], [4.838, 1.046, 18.531], [6.349, 6.6, 19.902], [6.729, 1.336, 12.653], [0.115, 1.479, 12.053], [4.373, 5.551, 12.088], [0.065, 1.762, 14.516], [8.693, 3.341, 15.555], [2.919, 5.24, 18.099], [9.476, 7.693, 14.161], [3.305, -0.214, 16.276], [2.524, 1.9, 15.271]]}, "run_times": ["melt and quench of 2 cells with the learned potential PET-MAD, 64 runs (163 atoms): 2,560 to 5,248 s each on 4 vCPUs (AMD EPYC, Intel Xeon).", "r²SCAN relaxation, 128 runs (163 atoms): 107 to 1,574 s each on 16 vCPUs (AMD EPYC, Intel Xeon).", "HSE06 single point, 4 runs (163 atoms): 439 to 1,027 s each on 16 vCPUs (AMD EPYC, Intel Xeon)."]}